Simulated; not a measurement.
{"formula": "In2ZrI4Cl2", "space_group": "C2/m", "property": "refractive index and optical absorption", "method": {"name": "r²SCAN+rVV10 by independent particles, moved to HSE06's gap, without excitons, local fields, phonons or spin–orbit coupling", "program": "dft", "known_error": "In our tests on 54 crystals with direct gaps over 1.2 eV, it missed the refractive index measured below the gap by 3% on average, while Abbe numbers were about a quarter too high, and absorption near the edge was often only half the measured."}, "notes": ["Local fields would lower the index and the absorption most for light polarised perpendicular to its layers. In our tests on four layered semiconductors, that index less the one within the layers was 0.2 to 0.6 too high, so a large birefringence may be half the real one, and a small one many times too small or of the wrong sign. If p, d or f levels of I form a band edge, spin–orbit coupling mixes them, which can brighten a weak or forbidden transition, though not one that parity forbids, and can shrink the spread between polarisations.", "The onsets share the error of HSE06's gap. In our tests on 31 oxides and halides of Zn, Cd, Ga, In, Ge, Sn or Sb, HSE06's gap was nearly always narrower than the measured one, by 0.55 eV on average.", "Coordinates of k are in the reciprocal axes of the conventional cell.", "The remaining notes are on the crystal's structure and ground state.", "The gap of a halide in r²SCAN+rVV10 is typically 25 to 35% too narrow, by our tests."], "caution": "Some of these results are doubtful; see the notes after them.", "values": {"refractive_index_at_long_wavelengths": 2.41, "electronic_permittivity": 5.79, "refractive_index_at_589_nm": 2.66, "refractive_index_at_589_nm_by_polarisation": {"at 26° from c": 2.48, "along b": 2.7, "at 19° from a": 2.78}, "birefringence_at_long_wavelengths": 0.15, "birefringence_at_589_nm": 0.292, "abbe_number": null, "onset_of_direct_absorption_at_1_per_μm_eV": 2.67, "onset_above_band_gap_eV": 0.44, "onset_of_direct_absorption_at_10_per_μm_eV": 2.76, "direct_absorption_at_589_nm_per_μm": 0, "efficiency_of_an_ideal_solar_cell_0.5_μm_thick_by_direct_absorption_percent": 7.5}, "structure": {"cell": {"a": 12.522, "b": 8.043, "c": 6.285, "beta": 96.97}, "sites": [["In", "4i", 0.3274, 0, 0.7689], ["Zr", "2a", 0, 0, 0], ["I", "8j", 0.1085, 0.2542, 0.784], ["Cl", "4i", 0.1464, 0, 0.2891]], "relaxed_in": "r²SCAN+rVV10", "starting_structure": "a calculated one from the Alexandria database"}, "ground_state": {"method": "r²SCAN+rVV10", "program": "dft", "energy_above_hull_meV_per_atom": 28, "magnetic_order": "none"}, "notes_on_the_results": {"notes": ["Every transition is moved up by 0.51 eV, which makes the least direct gap 2.67 eV, as in HSE06. The band gap in HSE06 is 2.23 eV, and without phonons nothing is absorbed between the two.", "The transition across r²SCAN+rVV10's least direct gap, at a point near k = (0.19, 0, −0.34), is weak: its Kane energy 2|p|²/m is 0.34 eV, as a mean over polarisations. The first transition at that point whose mean Kane energy is 1 eV or more lies 0.39 eV higher. But absorption is strong just above that gap, so the transition across the least direct gap doesn't describe the edge.", "Some polarisation reaches 1 per μm at 2.67 eV, and at 2.82 eV all of them do, a spread of 0.14 eV. The first polarisation lies at 11° from a and the last at 30° from c, 78° apart.", "Up to 10 eV, the mean ε₂, smoothed by 0.1 eV, has peaks of 5.8 at 3.9 eV, 8.9 at 5.4 eV and 3.3 at 8.9 eV.", "The mean index rises by 0.3462 from 656 to 486 nm, for an Abbe number of 4.8, which doesn't count, since the crystal absorbs at or near those wavelengths.", "Sunlight (AM1.5G) offers 10.1 mA/cm² above the band gap of 2.23 eV, of which a film 500 nm thick on a mirror, with no reflection at its front, absorbs 4.2 by direct transitions. With only the radiative loss of a perfect absorber with that gap, a film's efficiency would be 7.5%. With so indirect a gap a real film also absorbs with a phonon's help, as silicon does, and could be far more efficient.", "Spin–orbit coupling, which is left out, narrows the least direct gap by 0.15 eV, and may move the onsets by as much.", "The remaining notes are on the crystal's structure and ground state.", "The crystal's relaxation moved far from the starting structure."]}, "run_times": {"this_property": ["HSE06 single point with band energies (9 atoms, 36 k-points, bands at 6 k-points): 22 s on 16 vCPUs (Intel Xeon).", "r²SCAN+rVV10 single point with independent-particle optics (9 atoms, 60 k-points, 119 bands, k·p interpolation between the k-points): 64 s on 4 vCPUs (Intel Xeon).", "r²SCAN+rVV10 single point with independent-particle optics (9 atoms, 60 k-points, 1 k-point for the optics, 24 empty bands): 34 s on 4 vCPUs (Intel Xeon).", "Together these used 12 vCPU-minutes."]}}